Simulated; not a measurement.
{"step": "SiCH3* → CH3* + Si*", "covered_by": "Si*, 18 in the cell, or 16.1 a nm²", "face": "CoSi₂(111)", "about": "Part of a network of reactions for the thermal atomic layer deposition of CoSi2 on itself. The slab was cut from the crystal at rev-vdW-DF2's lattice (a = 5.349 Å), and is 10.7 Å thick, with its lowest 50% of atoms held and Si outermost. In rev-vdW-DF2 it had the lowest surface energy of 18 endings of 9 low-index faces that aren't polar, each in its smallest cell, at chemical potentials midway between those of the film's equilibria with its two neighbouring solids. In rev-vdW-DF2's tests of this slab with Cl, CO and an adatom, a finer k-mesh than the energies' moved an energy of adsorption by up to 0.02 eV (1.6%), a wider cell (where the site was the same) by 0.01 eV (1.2%), and more held layers by 0.09 eV (7.5%), where the percentages are of those energies' mean size.", "method": "Plane-wave PAW DFT in our DFT code. rev-vdW-DF2 made the structures and vibrations, from starts that learned potentials proposed, and r²SCAN+rVV10, optB88-vdW and RPBE are single points on those structures. optB88-vdW is close kin to rev-vdW-DF2, so their agreement shows little. RPBE has no dispersion, so it binds large fragments too weakly, to the slab and to each other. A star marks what is adsorbed. Energies are electronic, with no zero-point energy unless they say so. PET-MAD ran with D3 dispersion. The slab is Co36Si72, with its lowest 54 atoms held, in a cell of 1.12 nm² by 30 Å, with a dipole correction. Its k-mesh is 2×2 shifted for structures and 3×3 shifted for energies, which are extrapolated from a Gaussian smearing of 0.2 eV. Each energy had a search for lower electronic states. rev-vdW-DF2's also tested for a magnet, and the other methods have spin only where it found one. In a bond or a structure the slab's atoms are marked (s) and the layer's (l), and z is from the slab's highest atom under the layer alone. Atoms count as bonded within 1.22 times the sum of their covalent radii plus 0.1 Å, and hollows of different stacking aren't told apart. Wavenumbers are with the slab held still, so by the reduced mass the stretch of a bond to one of its atoms is too low, by up to about half where that atom is much the lighter. The layer is held still too, so the stretch of a heavy atom's bond to one of its light atoms can be several times too low. The layer serves as the surface. Its atoms stay near their places in the lowest arrangement found in which all touch the slab, and none of the slab's moves by over about 1.8 Å. Each energy is taken against that layer alone. Whatever the equation names is added to the whole layer. Whether such a layer would form, or last at a process's temperature, isn't tested here. Each reactant and product is at its lowest found, in a cell of its own with the whole layer.", "the_layer_alone_in_rev-vdW-DF2": {"copies_by_their_bonds": {"Si to 1 Si": 9, "Si to 1 Co and 3 Si": 9}, "contacts_of_bonding_length_between_copies": {"Si–Si": 27}}, "search": "The learned potential PET-MAD began 18 scans and 40 guesses with the bonds half made, and refined the lowest. DFT tried 3 of its lowest paths, and a lower one may exist. Moves between sites are taken to be faster than the step.", "known_errors": ["Against 15 barriers of small molecules on Ru, Rh, Ir and NiAl, derived from measurements (three are those of functionals that match molecular beams, one of them RPBE), the mean absolute error was 0.41 eV (46% of the mean size) in rev-vdW-DF2, 0.50 (55%) in r²SCAN+rVV10, 0.35 (39%) in optB88-vdW and 0.16 (18%) in RPBE. On average rev-vdW-DF2 put the 7 from the gas 0.56 eV (77%) too low, the 5 splittings on the surface 0.29 eV (31%) too low and the 3 recombinations 0.28 eV (22%) too high. In rev-vdW-DF2, 29 differences between them of over 0.2 eV (0.87 on average) were 58% off, and 86% had the right sign. So rev-vdW-DF2 missed our pass mark (0.2 eV and 25%, with differences under 50% off and 85% right in sign). RPBE met it. Trends between faces are barely tested. No measured case had a halogen, a precursor or a large ligand, or was on Mo or a silicide.", "That check is of clean faces. Among spectators only two values were checked, water's binding among O on Ru and CO's barrier to burning among O on Rh (with 0.44 of a layer, against the measured 0.5), and the mean absolute error was 0.18 eV (20% of the mean size) in rev-vdW-DF2, 0.33 (37%) in r²SCAN+rVV10, 0.18 (21%) in optB88-vdW and 0.27 (30%) in RPBE. These are too few for a pass.", "A lower arrangement may exist. A fragment that is no step's reactant has seldom had such a start.", "Of 161 random states and tops on covered faces, a search twice as long from another seed found one lower by over 0.1 eV for 29 (18%), by 1.12 eV at most, and only a higher one for 25. It found one for 1 of the 2 that had none.", "In 14 random cases with no spin in the narrower cells, VASP's r²SCAN+rVV10 gave the saddles' heights over their two ends within 0.008 eV of this program's on average (1.0% of their mean size), and 0.04 eV at worst."], "outcome": "The top is a saddle that was converged on DFT's forces, with a negative curvature along its mode. DFT relaxations from its two sides gave the structures before and after it. Those could stop at 0.05 eV/Å, so either may be a shelf and no true minimum.", "top_above_the_reactants_eV": {"covered": {"rev-vdW-DF2": 1.84, "r²SCAN+rVV10": 2.06, "optB88-vdW": 1.86, "RPBE": 2.08, "range": "0.24 eV, 12% of their mean size (0.22 eV without RPBE)"}, "clean": {"rev-vdW-DF2": 1.54, "r²SCAN+rVV10": 1.85, "optB88-vdW": 1.44, "RPBE": 1.77}}, "top_above_the_products_eV": {"covered": {"rev-vdW-DF2": 2.14, "r²SCAN+rVV10": 2.38, "optB88-vdW": 2.15, "RPBE": 2.23, "range": "0.24 eV, 11% of their mean size (0.24 eV without RPBE)"}, "clean": {"rev-vdW-DF2": 1.15, "r²SCAN+rVV10": 1.32, "optB88-vdW": 1.11, "RPBE": 1.22}}, "reaction_energy_eV": {"covered": {"rev-vdW-DF2": -0.3, "r²SCAN+rVV10": -0.32, "optB88-vdW": -0.29, "RPBE": -0.15, "range": "0.17 eV, 64% of their mean size (0.03 eV without RPBE)", "signs": "agree"}, "clean": {"rev-vdW-DF2": 0.38, "r²SCAN+rVV10": 0.53, "optB88-vdW": 0.33, "RPBE": 0.55}}, "rise_of_the_top_from_the_clean_face_eV": {"rev-vdW-DF2": 1.11, "r²SCAN+rVV10": 1.16, "optB88-vdW": 1.08, "RPBE": 1.13, "range": "0.08 eV, 7% of their mean size (0.08 eV without RPBE)", "signs": "agree"}, "rates": {"about": "By transition-state theory, at kT/h over the highest in free energy of the top and the two sides, with no tunnelling, diffusion or count of equivalent paths. Where two fragments meet, a constant is per site, and is to be multiplied by both coverages. The adsorbate's atoms vibrate harmonically on a rigid slab, with imaginary modes and those under 50 cm⁻¹ raised to that, which understates the entropy of what is loosely bound. They leave out the layer's own vibrations and the entropy of its arrangements.", "°C": [200, 300, 400], "forward": {"rev-vdW-DF2_zero_point_change_to_the_top_eV": -0.11, "rev-vdW-DF2_prefactor_over_the_top_at_300_°C_per_s": "1.3e+13", "log10_rate_constant_per_s": {"rev-vdW-DF2": [-5.4, -2.1, 0.2], "r²SCAN+rVV10": [-7.8, -4.1, -1.4], "optB88-vdW": [-5.6, -2.3, 0.1], "RPBE": [-7.9, -4.2, -1.6], "range": [2.5, 2.1, 1.8], "range_without_RPBE": [2.4, 2.0, 1.6]}}, "backward": {"rev-vdW-DF2_zero_point_change_to_the_top_eV": -0.1, "rev-vdW-DF2_prefactor_over_the_top_at_300_°C_per_s": "1.0e+13", "log10_rate_constant_per_s": {"rev-vdW-DF2": [-8.8, -5.0, -2.2], "r²SCAN+rVV10": [-11.4, -7.1, -4.0], "optB88-vdW": [-9.0, -5.1, -2.3], "RPBE": [-9.8, -5.7, -2.9], "range": [2.6, 2.1, 1.8], "range_without_RPBE": [2.6, 2.1, 1.8]}}}, "in_rev-vdW-DF2": {"apart": {"SiCH3*": "Si to 4 Si", "CH3*": "C to 1 Si", "Si*": "Si to 4 Si"}, "along_the_path": {"before": {"eV_against_the_top_on_the_structures_mesh": -1.8, "parting_C1–Si5_Å": 1.89, "bonded": "Si to 4 Si"}, "top": {"eV_against_the_top_on_the_structures_mesh": 0.0, "parting_C1–Si5_Å": 2.19, "bonded": "C to 1 Si; Si to 2 Si"}, "after": {"eV_against_the_top_on_the_structures_mesh": -2.05, "parting_C1–Si5_Å": 4.47, "bonded": "C to 1 Si; Si to 4 Si"}}, "at_the_top": {"bonds_to_the_slab_Å": {"C1–Si(l)": [2.21], "Si5–Si(l)": [2.48, 2.48]}, "own_bonds_Å": {"C1–H2": 1.13, "C1–H3": 1.11, "C1–H4": 1.1, "C1–Si5": 2.19}, "bader_charge_e": -0.07, "bader_charges_e": {"C1": -0.72, "H2": 0.05, "H3": 0.06, "H4": 0.06, "Si5": 0.49}, "work_function_eV": {"the_layer_alone": 5.13, "with_it": 4.53}, "wavenumbers_cm-1": "469i 84 112 116 206 241 289 401 629 1183 1336 1338 2611 2887 2974", "structure_Å": "C1 0.00 0.00 4.56; H2 0.48 -0.36 5.52; H3 -1.00 -0.45 4.70; H4 -0.02 1.09 4.75; Si5 1.87 -1.08 4.18; Si(l) -0.57 0.33 2.45; Si(l) 1.17 -2.81 2.55; Si(l) 3.02 0.39 2.55"}}, "notes": ["The equation's Si* is a further atom on the whole layer, which is often bound more weakly than the layer's own, and its coverage isn't the layer's."], "run_times": ["a search for a fragment's layers with the learned potential PET-MAD (134 atoms): 4,875 s on 16 vCPUs (AMD EPYC).", "anneals by molecular dynamics, and relaxations with a learned potential, and not DFT (126 atoms): 145 s on one shared H100.", "relaxations with a learned potential, and not DFT (126 atoms): 2 s on one shared H100.", "rev-vdW-DF2 relaxation of a slab in our DFT code, 3 runs (126 atoms): 55 to 104 s each on 16 vCPUs (AMD EPYC, Intel Xeon).", "rev-vdW-DF2 single point on a slab in our DFT code, with a search for lower electronic states, 4 runs (126 to 131 atoms): 33 to 828 s each on 16 vCPUs (AMD EPYC, Intel Xeon).", "a search for a fragment's poses with the learned potential PET-MAD (131 atoms): 256 s on 16 vCPUs (AMD EPYC).", "a search for a step's saddles with the learned potential PET-MAD (131 atoms): 1,550 s on 16 vCPUs (AMD EPYC).", "rev-vdW-DF2 search for a saddle and its ends in our DFT code, with the learned potential PET-MAD choosing the steps (131 atoms): 3,574 s on 16 vCPUs (Intel Xeon).", "r²SCAN+rVV10 single point on a slab in our DFT code, with a search for lower electronic states, 2 runs (126 to 131 atoms): 220 to 239 s each on 16 vCPUs (AMD EPYC).", "optB88-vdW single point on a slab in our DFT code, with a search for lower electronic states, 2 runs (126 to 131 atoms): 64 to 75 s each on 16 vCPUs (AMD EPYC).", "RPBE single point on a slab in our DFT code, with a search for lower electronic states, 2 runs (126 to 131 atoms): 47 to 60 s each on 16 vCPUs (AMD EPYC).", "rev-vdW-DF2 force constants of an adsorbate by finite differences in our DFT code (131 atoms): 1,858 s on 16 vCPUs (Intel Xeon)."]}